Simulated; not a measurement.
{"case": "B in place of Ge or Si at the interface of Si₀.₇₅Ge₀.₂₅ on Si(110)", "method": "The results below are calculated by density functional theory, and not measured. Each follows the name of its functional. The learned potential PET-MAD relaxed 240 starting structures. From its lowest and displacements of the best, r²SCAN in our DFT code (PAW, 500 eV, Gaussian smearing of 0.1 eV) relaxed 28 to 0.02 eV/Å on a shifted 3×3 k-mesh, and gave the listed sites' values on 7×7. The cell keeps the clean superlattice's size. HSE06, also in our DFT code, ran on the whole cell at r²SCAN's structures. Its value is its difference from r²SCAN on 3×3, added to r²SCAN's. Taking that on 2×2 instead moves the energies and shifts that are given by up to 0.01 eV. Band edges are the bulk crystal's in the same functional, placed in the cell by the potential at its atoms. For the lower density, only each region's lowest site, and any undistorted rival of a distorted one, were relaxed again by r²SCAN in a wider cell, with spin where they had it and values on 3×4. The meshes leave a change of under about 0.03 eV between the densities unresolved. A site has spin only where a moment is given. Nothing has spin–orbit coupling.", "check_against_measurements": "Eight partition energies, of B, P and As between Si or Ge and SiGe and of Be and Zn at junctions on GaAs and InP, were compared with values worked out from measured concentrations, after scaling to the measured alloy where that differed. r²SCAN had the preferred side right in all eight and missed them by 0.05 eV (root mean square), and HSE06 by 0.07 eV, against 0.12 eV for guessing no preference. Arsenic was tested only against Ge, and the values on Si are means over two ordered alloys, of which that with 25% Ge gave P no preference. No measurement tested the segregation energies to the interface itself, the shifts, the offsets, any interstitial, any other dopant or host, or any other sort of junction.", "numerical_checks": "In 13 cases at such junctions, r²SCAN single points in VASP came within 0.02 eV of our DFT code's for one segregation energy each and any shift, and a finer k-mesh moved those by up to 0.02 eV. A longer search found no lower site for that energy. In eight more, with Li, Na, Cu, Br, Tl, Pb, Sc and Cd, r²SCAN in VASP came within 0.03 eV.", "limits": "This is one ordered interface at 0 K, with one dopant atom in each cell. It has no steps, dislocations, vacancies, clusters or second phases, which can dominate a real sample, and nothing tests whether so much of the dopant would dissolve.", "interface": "Calculated figures here are r²SCAN's, unless another method is named. The cell is a coherent (110) superlattice of 27 Å of Si and 27 Å of Si₀.₇₅Ge₀.₂₅, in the diamond structure, at r²SCAN's lattice constant of Si (a = 5.444 Å). The Si₀.₇₅Ge₀.₂₅ is compressed by 0.9% in the plane. The Si₀.₇₅Ge₀.₂₅ is an ordered stand-in for the random alloy, in which every atom has one Ge and three Si neighbours. The atoms and the period were relaxed in r²SCAN from the ideal lattice's sites. No intermixed or stepped interface was tried, and there are no dislocations.", "definitions": "The segregation energy is that of the cell with B on the lowest site found at the interface, less that with it on the lowest found in one side's interior, both in place of Ge or Si. It is negative where the dopant prefers the interface, which reaches from about 5.0 Å under the boundary to 3.9 Å over it. The boundary is the height at which Si, below, meets Si₀.₇₅Ge₀.₂₅. The energies in sites count from that lowest site at the interface. Every cell is neutral and has one dopant, so in an interior too the dopants form a sheet. Its carriers can pass to the other side, 1 to 2 nm away, so that reference isn't a bulk crystal's at a set Fermi level. The shift is the rise that the dopant gives to the bands of Si₀.₇₅Ge₀.₂₅ against those of Si, from the electrostatic potential at each side's deep atoms, followed along its slope to the boundary. Only one of the cell's two interfaces is doped. An offset is the edge of Si₀.₇₅Ge₀.₂₅ less that of Si. B was also tried as an interstitial, with DFT only where the potential put that near the lowest. Sites that replace different atoms are compared at the chemical potentials that the crystals Si and Si₃Ge set.", "warnings": ["The alloy is one ordered arrangement. In r²SCAN two such alloys on Si departed from a steady trend with Ge by about 0.1 eV in the conduction offset and 0.06 eV in donors' energies, so smaller values needn't have a random alloy's sign."], "dopant_density_in_1e14_per_cm2": 1.19, "segregation_energy_eV": {"from the interior of Si": {"r2SCAN": -0.12, "HSE06": -0.13}, "from the interior of Si₀.₇₅Ge₀.₂₅": {"r2SCAN": 0.03, "HSE06": 0.05}}, "band_offset_shift_eV": {"r2SCAN": null, "HSE06": null}, "lowest_site_at_the_interface": {"relaxed_in": "r2SCAN", "place": "the first atomic layer of Si₀.₇₅Ge₀.₂₅", "sort": "in place of Si", "height_over_the_boundary_A": 1.0, "neighbours": "4 Si at 2.07 to 2.08 Å", "replaces_atom": 113}, "partition_energy_eV": {"inside Si₀.₇₅Ge₀.₂₅ less inside Si": {"r2SCAN": -0.15, "HSE06": -0.18}}, "band_offsets_eV": {"r2SCAN": {"clean": {"valence": 0.18, "conduction": -0.09}}, "HSE06": {"clean": {"valence": 0.2, "conduction": -0.09}}}, "at_a_lower_density_in_r2SCAN": {"dopant_density_in_1e14_per_cm2": 0.6, "segregation_energy_eV": {"from the interior of Si": -0.11, "from the interior of Si₀.₇₅Ge₀.₂₅": 0.03}, "band_offset_shift_eV": null, "neighbours_at_the_interface": "4 Si at 2.08 Å"}, "sites": [{"relaxed_in": "r2SCAN", "place": "the interior of Si", "sort": "in place of Si", "height_over_the_boundary_A": -14.4, "neighbours": "4 Si at 2.08 Å", "replaces_atom": 49, "counts_as_the_interface": false, "energy_eV": {"r2SCAN": 0.12, "HSE06": 0.13}}, {"relaxed_in": "r2SCAN", "place": "the fifth atomic layer of Si", "sort": "in place of Si", "height_over_the_boundary_A": -8.7, "neighbours": "4 Si at 2.08 Å", "replaces_atom": 73, "counts_as_the_interface": false, "energy_eV": {"r2SCAN": 0.11}}, {"relaxed_in": "r2SCAN", "place": "the third atomic layer of Si", "sort": "in place of Si", "height_over_the_boundary_A": -4.8, "neighbours": "4 Si at 2.08 Å", "replaces_atom": 93, "counts_as_the_interface": true, "energy_eV": {"r2SCAN": 0.09}, "band_offset_shift_eV": {"r2SCAN": null}}, {"relaxed_in": "r2SCAN", "place": "the first atomic layer of Si", "sort": "in place of Si", "height_over_the_boundary_A": -1.0, "neighbours": "4 Si at 2.08 Å", "replaces_atom": 111, "counts_as_the_interface": true, "energy_eV": {"r2SCAN": 0.03}, "band_offset_shift_eV": {"r2SCAN": null}}, {"relaxed_in": "r2SCAN", "place": "the first atomic layer of Si₀.₇₅Ge₀.₂₅", "sort": "in place of Si", "height_over_the_boundary_A": 1.0, "neighbours": "4 Si at 2.07 to 2.08 Å", "replaces_atom": 113, "counts_as_the_interface": true, "energy_eV": {"r2SCAN": 0.0, "HSE06": 0.0}, "band_offset_shift_eV": {"r2SCAN": null, "HSE06": null}}, {"relaxed_in": "r2SCAN", "place": "the second atomic layer of Si₀.₇₅Ge₀.₂₅", "sort": "in place of Si", "height_over_the_boundary_A": 2.9, "neighbours": "3 Si at 2.07 to 2.08 Å and 1 Ge at 2.14 Å", "replaces_atom": 121, "counts_as_the_interface": true, "energy_eV": {"r2SCAN": 0.02}, "band_offset_shift_eV": {"r2SCAN": null}}, {"relaxed_in": "r2SCAN", "place": "the second atomic layer of Si₀.₇₅Ge₀.₂₅", "sort": "in place of Si", "height_over_the_boundary_A": 2.9, "neighbours": "3 Si at 2.07 Å and 1 Ge at 2.13 Å", "replaces_atom": 123, "counts_as_the_interface": true, "energy_eV": {"r2SCAN": 0.01, "HSE06": 0.0}, "band_offset_shift_eV": {"r2SCAN": null, "HSE06": null}}, {"relaxed_in": "r2SCAN", "place": "the interior of Si₀.₇₅Ge₀.₂₅", "sort": "in place of Ge", "height_over_the_boundary_A": 12.6, "neighbours": "3 Si at 2.07 Å and 1 Ge at 2.13 Å", "replaces_atom": 167, "counts_as_the_interface": false, "energy_eV": {"r2SCAN": -0.03, "HSE06": -0.05}}, {"relaxed_in": "r2SCAN", "place": "the interior of Si₀.₇₅Ge₀.₂₅", "sort": "in place of Si", "height_over_the_boundary_A": 12.7, "neighbours": "3 Si at 2.07 to 2.08 Å and 1 Ge at 2.14 Å", "replaces_atom": 161, "counts_as_the_interface": false, "energy_eV": {"r2SCAN": -0.01}}], "change_in_an_electrons_potential_energy": {"about": "In r²SCAN, with the dopant on that lowest site: the median over the other atoms in slices of 4 Å, against the deep atoms of Si.", "height_over_the_boundary_A": [-25, -21, -17, -13, -10, -6, -2, 2, 6, 10, 14, 18, 21, 25], "eV": [-0.08, -0.06, -0.04, -0.01, 0.04, 0.11, 0.22, 0.2, 0.05, -0.04, -0.08, -0.1, -0.1, -0.09]}, "why_null": ["For r²SCAN's shift, HSE06's shift, the lower density's shift and a shift in sites: the doped cell has a partly filled band or bent bands, so that the shift depends on where it's read."], "structures": {"about": "Cartesian positions in Å, both relaxed in r²SCAN. The doped one has the lowest site at the interface, and began from PET-MAD's relaxed structure. Atoms count from 1.", "cell": [[9.4299, 0.0, 0.0], [3.1433, 8.8906, 0.0], [0.0, 0.0, 54.2579]], "boundary_z": 26.69, "clean": ["Si -0.015 0.019 0.723", "Si 6.272 4.464 0.723", "Si 7.082 6.674 0.694", "Si 0.796 2.229 0.694", "Si 7.061 -0.008 0.693", "Si 3.918 4.437 0.693", "Si 3.150 2.212 0.707", "Si 9.436 6.657 0.707", "Si 3.925 7.783 2.631", "Si 7.069 3.338 2.630", "Si 6.284 7.782 2.619", "Si 9.428 3.337 2.619", "Si 6.284 1.113 2.619", "Si 3.141 5.558 2.619", "Si 3.930 1.110 2.634", "Si 10.217 5.555 2.634", "Si 3.139 2.227 4.552", "Si 9.427 6.672 4.551", "Si 7.069 6.668 4.545", "Si 0.782 2.223 4.546", "Si 7.073 0.002 4.546", "Si 3.929 4.448 4.546", "Si 0.000 0.000 4.557", "Si 6.286 4.445 4.557", "Si 3.926 1.113 6.475", "Si 10.213 5.559 6.475", "Si 6.285 7.780 6.472", "Si 9.428 3.336 6.473", "Si 3.928 7.780 6.479", "Si 7.071 3.335 6.480", "Si 6.285 1.113 6.472", "Si 3.141 5.558 6.472", "Si -0.002 0.001 8.402", "Si 6.284 4.447 8.402", "Si 7.071 6.669 8.398", "Si 0.784 2.224 8.399", "Si 7.070 0.001 8.398", "Si 3.926 4.446 8.398", "Si 3.141 2.224 8.400", "Si 9.428 6.669 8.401", "Si 3.927 7.781 10.326", "Si 7.070 3.336 10.326", "Si 6.285 7.781 10.324", "Si 9.428 3.336 10.324", "Si 6.285 1.113 10.324", "Si 3.142 5.558 10.324", "Si 3.928 1.112 10.325", "Si 10.214 5.558 10.325", "Si 3.141 2.223 12.250", "Si 9.428 6.669 12.249", "Si 7.070 6.669 12.249", "Si 0.784 2.224 12.249", "Si 7.070 0.001 12.249", "Si 3.927 4.446 12.249", "Si -0.002 0.001 12.250", "Si 6.284 4.446 12.251", "Si 3.927 1.113 14.175", "Si 10.214 5.558 14.175", "Si 6.285 7.781 14.175", "Si 9.428 3.335 14.175", "Si 3.928 7.780 14.174", "Si 7.071 3.335 14.174", "Si 6.285 1.112 14.175", "Si 3.142 5.558 14.175", "Si -0.001 0.001 16.098", "Si 6.285 4.446 16.099", "Si 7.071 6.669 16.100", "Si 0.784 2.223 16.100", "Si 7.071 0.001 16.101", "Si 3.927 4.447 16.100", "Si 3.142 2.224 16.099", "Si 9.428 6.669 16.100", "Si 3.928 7.780 18.023", "Si 7.071 3.335 18.023", "Si 6.285 7.780 18.025", "Si 9.429 3.335 18.026", "Si 6.285 1.112 18.026", "Si 3.142 5.557 18.027", "Si 3.927 1.113 18.024", "Si 10.214 5.557 18.024", "Si 3.142 2.222 19.949", "Si 9.429 6.668 19.949", "Si 7.071 6.670 19.952", "Si 0.785 2.224 19.952", "Si 7.071 0.000 19.952", "Si 3.929 4.445 19.952", "Si -0.001 0.002 19.945", "Si 6.285 4.447 19.945", "Si 3.930 1.110 21.873", "Si 10.217 5.555 21.873", "Si 6.284 7.779 21.879", "Si 9.427 3.334 21.879", "Si 3.926 7.782 21.868", "Si 7.070 3.336 21.867", "Si 6.287 1.113 21.878", "Si 3.144 5.558 21.877", "Si 0.000 -0.002 23.793", "Si 6.287 4.443 23.793", "Si 7.073 6.667 23.804", "Si 0.787 2.222 23.804", "Si 7.071 0.000 23.804", "Si 3.929 4.446 23.805", "Si 3.141 2.227 23.791", "Si 9.427 6.672 23.791", "Si 3.941 7.763 25.700", "Si 7.084 3.317 25.700", "Si 6.295 7.789 25.729", "Si 9.438 3.343 25.729", "Si 6.274 1.107 25.730", "Si 3.131 5.552 25.730", "Si 3.920 1.123 25.716", "Si 10.207 5.568 25.717", "Si 3.149 2.214 27.658", "Si 9.435 6.659 27.658", "Si 7.085 6.703 27.667", "Si 0.799 2.258 27.667", "Si 7.035 -0.001 27.667", "Si 3.892 4.444 27.667", "Ge -0.014 0.020 27.631", "Ge 6.273 4.465 27.631", "Si 3.937 1.100 29.586", "Si 10.224 5.545 29.586", "Si 6.313 7.774 29.617", "Si 9.456 3.328 29.617", "Ge 3.931 7.776 29.623", "Ge 7.075 3.331 29.623", "Si 6.283 1.084 29.617", "Si 3.139 5.530 29.617", "Si -0.003 0.005 31.581", "Si 6.283 4.451 31.580", "Si 7.046 6.670 31.565", "Si 0.760 2.225 31.566", "Si 7.080 0.026 31.566", "Si 3.936 4.472 31.566", "Ge 3.138 2.232 31.533", "Ge 9.424 6.676 31.532", "Si 3.937 7.769 33.492", "Si 7.080 3.324 33.492", "Si 6.283 7.753 33.515", "Si 9.427 3.308 33.515", "Si 6.313 1.106 33.515", "Si 3.169 5.551 33.515", "Ge 3.934 1.104 33.529", "Ge 10.220 5.550 33.529", "Si 3.139 2.230 35.480", "Si 9.425 6.675 35.481", "Si 7.078 6.693 35.465", "Si 0.792 2.247 35.465", "Si 7.047 0.003 35.465", "Si 3.904 4.448 35.465", "Ge -0.004 0.006 35.440", "Ge 6.283 4.451 35.440", "Si 3.936 1.102 37.393", "Si 10.223 5.547 37.392", "Si 6.312 7.774 37.415", "Si 9.456 3.329 37.414", "Ge 3.933 7.771 37.436", "Ge 7.078 3.326 37.435", "Si 6.283 1.085 37.415", "Si 3.140 5.530 37.415", "Si -0.006 0.008 39.385", "Si 6.281 4.453 39.384", "Si 7.047 6.672 39.365", "Si 0.760 2.227 39.365", "Si 7.077 0.024 39.365", "Si 3.934 4.470 39.365", "Ge 3.139 2.228 39.342", "Ge 9.425 6.673 39.341", "Si 3.935 7.770 41.296", "Si 7.079 3.325 41.295", "Si 6.282 7.753 41.316", "Si 9.426 3.308 41.316", "Si 6.312 1.106 41.315", "Si 3.169 5.552 41.315", "Ge 3.934 1.104 41.338", "Ge 10.220 5.550 41.338", "Si 3.136 2.231 43.287", "Si 9.423 6.676 43.287", "Si 7.076 6.692 43.266", "Si 0.789 2.247 43.266", "Si 7.046 0.004 43.266", "Si 3.903 4.450 43.265", "Ge -0.005 0.005 43.245", "Ge 6.281 4.450 43.244", "Si 3.934 1.103 45.199", "Si 10.221 5.549 45.199", "Si 6.313 7.775 45.215", "Si 9.456 3.330 45.215", "Ge 3.934 7.772 45.240", "Ge 7.077 3.327 45.240", "Si 6.281 1.086 45.216", "Si 3.138 5.531 45.215", "Si -0.008 0.010 47.188", "Si 6.279 4.455 47.188", "Si 7.047 6.672 47.166", "Si 0.760 2.227 47.166", "Si 7.076 0.025 47.165", "Si 3.932 4.470 47.165", "Ge 3.139 2.228 47.151", "Ge 9.426 6.673 47.151", "Si 3.932 7.773 49.100", "Si 7.076 3.328 49.100", "Si 6.279 7.753 49.114", "Si 9.423 3.308 49.114", "Si 6.313 1.108 49.114", "Si 3.170 5.553 49.114", "Ge 3.935 1.102 49.148", "Ge 10.222 5.549 49.149", "Si 3.134 2.234 51.095", "Si 9.420 6.680 51.095", "Si 7.074 6.695 51.063", "Si 0.788 2.250 51.063", "Si 7.045 0.005 51.064", "Si 3.902 4.451 51.064", "Ge -0.003 0.003 51.057", "Ge 6.283 4.449 51.057", "Si 3.921 1.121 53.023", "Si 10.208 5.566 53.023", "Si 6.323 7.781 53.014", "Si 9.467 3.336 53.014", "Ge 3.941 7.761 53.052", "Ge 7.085 3.316 53.051", "Si 6.271 1.078 53.013", "Si 3.128 5.523 53.013"], "doped": ["Si -0.007 0.050 0.635", "Si 6.280 4.495 0.635", "Si 7.088 6.707 0.606", "Si 0.802 2.261 0.606", "Si 7.068 0.025 0.606", "Si 3.925 4.470 0.606", "Si 3.156 2.244 0.619", "Si 9.443 6.690 0.619", "Si 3.932 7.815 2.546", "Si 7.075 3.370 2.546", "Si 6.292 7.813 2.535", "Si 9.435 3.368 2.535", "Si 6.291 1.144 2.535", "Si 3.148 5.590 2.535", "Si 3.936 1.142 2.549", "Si 10.223 5.587 2.549", "Si 3.147 2.257 4.471", "Si 9.434 6.702 4.471", "Si 7.076 6.700 4.466", "Si 0.789 2.255 4.466", "Si 7.079 0.034 4.466", "Si 3.935 4.480 4.466", "Si 0.007 0.031 4.476", "Si 6.293 4.476 4.476", "Si 3.934 1.145 6.399", "Si 10.220 5.590 6.398", "Si 6.292 7.811 6.397", "Si 9.436 3.366 6.397", "Si 3.935 7.811 6.403", "Si 7.078 3.366 6.403", "Si 6.292 1.143 6.397", "Si 3.149 5.588 6.397", "Si 0.006 0.032 8.330", "Si 6.292 4.477 8.330", "Si 7.078 6.700 8.326", "Si 0.792 2.255 8.326", "Si 7.077 0.032 8.326", "Si 3.934 4.477 8.326", "Si 3.150 2.253 8.329", "Si 9.436 6.699 8.328", "Si 3.935 7.811 10.257", "Si 7.078 3.366 10.257", "Si 6.293 7.810 10.256", "Si 9.436 3.365 10.256", "Si 6.293 1.142 10.256", "Si 3.149 5.587 10.256", "Si 3.935 1.143 10.258", "Si 10.221 5.588 10.256", "Si 3.150 2.253 12.188", "Si 9.437 6.698 12.185", "Si 7.079 6.699 12.185", "Si 0.792 2.253 12.185", "Si 7.078 0.031 12.185", "Si 3.935 4.476 12.185", "Si 0.007 0.030 12.186", "Si 6.293 4.476 12.186", "Si 3.936 1.142 14.118", "Si 10.223 5.587 14.113", "Si 6.294 7.809 14.114", "Si 9.438 3.364 14.114", "Si 3.936 7.810 14.114", "Si 7.080 3.365 14.114", "Si 6.294 1.142 14.114", "Si 3.151 5.586 14.114", "Si 0.008 0.029 16.042", "Si 6.295 4.475 16.043", "Si 7.080 6.699 16.043", "Si 0.794 2.253 16.043", "Si 7.080 0.030 16.043", "Si 3.937 4.475 16.043", "Si 3.152 2.252 16.050", "Si 9.438 6.698 16.041", "Si 3.938 7.807 17.970", "Si 7.082 3.363 17.970", "Si 6.296 7.810 17.973", "Si 9.440 3.363 17.972", "Si 6.294 1.141 17.973", "Si 3.151 5.585 17.972", "Si 3.937 1.142 17.983", "Si 10.224 5.587 17.969", "Si 3.154 2.250 19.920", "Si 9.439 6.697 19.898", "Si 7.080 6.699 19.902", "Si 0.797 2.251 19.900", "Si 7.081 0.031 19.902", "Si 3.939 4.473 19.900", "Si 0.007 0.030 19.895", "Si 6.296 4.476 19.895", "Si 3.940 1.139 21.858", "Si 10.231 5.578 21.820", "Si 6.290 7.811 21.830", "Si 9.439 3.356 21.829", "Si 3.930 7.810 21.824", "Si 7.084 3.372 21.824", "Si 6.296 1.147 21.830", "Si 3.159 5.584 21.829", "Si -0.003 0.017 23.759", "Si 6.312 4.482 23.759", "Si 7.083 6.720 23.765", "Si 0.808 2.240 23.754", "Si 7.060 0.036 23.765", "Si 3.946 4.459 23.754", "Si 3.161 2.241 23.802", "Si 9.435 6.704 23.730", "Si 3.958 7.750 25.653", "Si 7.131 3.326 25.653", "Si 6.308 7.885 25.680", "Si 9.496 3.345 25.700", "Si 6.221 1.155 25.680", "Si 3.152 5.527 25.700", "Si 3.849 1.268 25.860", "Si 10.231 5.579 25.638", "B 3.159 2.245 27.563", "Si 9.444 6.692 27.563", "Si 7.076 6.713 27.572", "Si 1.085 2.274 27.571", "Si 7.071 0.041 27.572", "Si 3.823 4.210 27.572", "Ge 0.037 0.102 27.537", "Ge 6.220 4.474 27.537", "Si 3.861 1.250 29.251", "Si 10.243 5.561 29.477", "Si 6.328 7.874 29.475", "Si 9.517 3.330 29.459", "Ge 3.947 7.762 29.485", "Ge 7.123 3.340 29.485", "Si 6.224 1.132 29.475", "Si 3.159 5.502 29.459", "Si -0.011 0.026 31.428", "Si 6.306 4.493 31.428", "Si 7.053 6.729 31.418", "Si 0.778 2.246 31.431", "Si 7.062 0.068 31.418", "Si 3.951 4.490 31.431", "Ge 3.157 2.247 31.335", "Ge 9.430 6.711 31.409", "Si 3.934 7.803 33.353", "Si 7.089 3.366 33.353", "Si 6.284 7.790 33.378", "Si 9.435 3.334 33.380", "Si 6.317 1.145 33.378", "Si 3.182 5.580 33.380", "Ge 3.939 1.140 33.361", "Ge 10.232 5.577 33.400", "Si 3.146 2.261 35.330", "Si 9.431 6.708 35.350", "Si 7.082 6.729 35.332", "Si 0.799 2.280 35.335", "Si 7.051 0.039 35.332", "Si 3.911 4.480 35.335", "Ge 0.000 0.039 35.309", "Ge 6.289 4.486 35.309", "Si 3.940 1.137 37.254", "Si 10.227 5.582 37.267", "Si 6.318 7.808 37.286", "Si 9.463 3.362 37.288", "Ge 3.939 7.805 37.308", "Ge 7.084 3.360 37.307", "Si 6.288 1.119 37.286", "Si 3.145 5.563 37.288", "Si 0.000 0.041 39.261", "Si 6.287 4.486 39.261", "Si 7.052 6.706 39.242", "Si 0.766 2.260 39.243", "Si 7.082 0.059 39.242", "Si 3.939 4.504 39.242", "Ge 3.145 2.262 39.212", "Ge 9.431 6.708 39.221", "Si 3.940 7.804 41.177", "Si 7.084 3.359 41.177", "Si 6.287 7.787 41.196", "Si 9.431 3.341 41.197", "Si 6.318 1.140 41.196", "Si 3.174 5.585 41.197", "Ge 3.939 1.138 41.215", "Ge 10.226 5.583 41.220", "Si 3.143 2.264 43.171", "Si 9.429 6.709 43.174", "Si 7.082 6.728 43.152", "Si 0.795 2.282 43.152", "Si 7.051 0.038 43.152", "Si 3.908 4.483 43.152", "Ge 0.000 0.040 43.131", "Ge 6.287 4.485 43.131", "Si 3.939 1.138 45.088", "Si 10.226 5.583 45.090", "Si 6.318 7.808 45.106", "Si 9.461 3.363 45.106", "Ge 3.939 7.806 45.130", "Ge 7.082 3.361 45.130", "Si 6.287 1.119 45.106", "Si 3.143 5.564 45.106", "Si -0.002 0.042 47.083", "Si 6.285 4.488 47.083", "Si 7.051 6.707 47.060", "Si 0.765 2.261 47.061", "Si 7.081 0.060 47.060", "Si 3.938 4.505 47.061", "Ge 3.144 2.262 47.045", "Ge 9.431 6.707 47.046", "Si 3.937 7.808 48.999", "Si 7.081 3.362 48.999", "Si 6.285 7.786 49.014", "Si 9.428 3.340 49.014", "Si 6.319 1.142 49.014", "Si 3.175 5.587 49.014", "Ge 3.940 1.136 49.046", "Ge 10.226 5.582 49.047", "Si 3.141 2.266 50.998", "Si 9.427 6.712 50.998", "Si 7.081 6.729 50.967", "Si 0.794 2.283 50.967", "Si 7.050 0.039 50.967", "Si 3.907 4.484 50.967", "Ge 0.002 0.036 50.961", "Ge 6.289 4.482 50.961", "Si 3.927 1.154 52.931", "Si 10.214 5.599 52.931", "Si 6.329 7.813 52.921", "Si 9.473 3.368 52.922", "Ge 3.947 7.794 52.958", "Ge 7.091 3.348 52.958", "Si 6.278 1.109 52.921", "Si 3.135 5.555 52.922"]}, "run_times": ["r²SCAN relaxation in our DFT code, 29 runs (224 atoms): 134 to 559 s each on 16 vCPUs (AMD EPYC, Intel Xeon).", "search of the dopant's sites with the learned potential PET-MAD (224 atoms): 542 s on 16 vCPUs (Intel Xeon).", "r²SCAN single point in our DFT code, 21 runs (2 to 224 atoms): 4 to 367 s each on 16 vCPUs (AMD EPYC).", "r²SCAN single point in our DFT code, 14 runs (224 to 448 atoms): 272 to 694 s each on 32 vCPUs (AMD EPYC).", "HSE06 single point in our DFT code, 5 runs (224 atoms): 354 to 514 s each on 60 vCPUs (AMD EPYC, Intel Xeon).", "HSE06 single point in our DFT code, 5 runs (224 atoms): 109 to 130 s each on 32 vCPUs (AMD EPYC).", "HSE06 single point in our DFT code, 2 runs (2 to 8 atoms): 7 to 12 s each on 16 vCPUs (AMD EPYC).", "r²SCAN relaxation in our DFT code, 4 runs (448 atoms): 118 to 341 s each on 32 vCPUs (AMD EPYC).", "r²SCAN band edges of a bulk crystal in our DFT code, 4 runs (2 to 8 atoms): 4 to 16 s each on 16 vCPUs (AMD EPYC).", "HSE06 band edges of a bulk crystal in our DFT code, 2 runs (2 to 8 atoms): 6 to 18 s each on 16 vCPUs (AMD EPYC)."]}